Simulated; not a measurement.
{"formula": "CuPN2", "space_group": "I-42d", "property": "lattice thermal conductivity", "of": {"temperature_K": 300}, "method": {"name": "the phonons' Boltzmann equation with three-phonon, four-phonon and isotope scattering, and wave-like tunnelling between branches, on forces from r²SCAN", "program": "The DFT code, phono3py 4.13 and FourPhonon 1.3, with our own scripts for the force constants", "known_error": "In our test of r²SCAN near 300 K on 44 crystals that are bonded in three dimensions, it lay typically 13% above single crystals' measured values and 50% above polycrystals', and one in ten was off by a factor of 2."}, "notes": ["The crystal is taken as perfectly ordered, and any mixing of its elements on one kind of site, as in a solid solution, would usually lower the conductivity, and greatly if their masses differ widely.", "The conductivity is a mean over directions, for the perfect lattice as it is at 0 K, whether or not that survives to this temperature.", "The force constants were fitted to the forces in 140 randomly displaced supercells, with Born charges found by perturbation theory with r²SCAN.", "The strongest bonds set the cubic forces' share, which says little of a loosely held atom.", "The carriers' medians are weighted by the heat that each mode carries, and that of the free path needn't be the product of the other two. These medians follow whichever modes still carry the heat, so more scattering can raise them.", "Branches are counted from the lowest at each wavevector.", "The phonons' mesh has 1,210 wavevectors, and a listed mode's share of the heat is that of all its equivalent wavevectors together. The modes nearest Γ also stand for the longer waves that the mesh misses, so their shares, and those of the lowest frequencies, depend on the mesh. The four-phonon rates are sampled at random, so the lifetime and share of a mode that is scattered mostly that way can be far off.", "Tunnelling between branches is in the conductivity, and is left out of the shares of the heat and of the medians. Tunnelling isn't calculated again for any figure in grains, with one isotope or without four-phonon scattering.", "The grains' walls are taken to scatter every phonon.", "Wavevectors q are in the reciprocal axes of the conventional cell.", "The remaining notes are on the crystal's structure and ground state.", "The gap in r²SCAN is typically 20 to 30% too narrow, by our tests."], "structure": {"cell": {"a": 4.461, "c": 7.692}, "sites": [["Cu", "4a", 0, 0, 0], ["P", "4b", 0, 0, 0.5], ["N", "8d", 0.3341, 0.25, 0.125]], "relaxed_in": "r²SCAN", "starting_structure": "a calculated one from the Materials Project"}, "values": {"conductivity_W_per_m_K": 15, "conductivity_by_axis_W_per_m_K": {"a": 14, "b": 14, "c": 17}, "isotopically_pure_conductivity_W_per_m_K": 15, "conductivity_in_100_nm_grains_W_per_m_K": 5.4, "lattice_thermal_diffusivity_mm2_per_s": 5.4, "isochoric_heat_capacity_MJ_per_m3_K": 2.77, "heat_carriers": {"median_free_path_nm": 320, "median_speed_km_per_s": 4.2, "median_lifetime_ps": 68, "percent_of_heat_capacity_that_carries_half_the_heat": 0.18}, "frequency_below_which_heat_is_carried_cm-1": {"50%": 51, "90%": 276}, "percent_of_heat_by_frequency_cm-1": {"0 to 50": 39, "50 to 100": 45, "100 to 150": 3, "150 to 200": 1, "200 to 250": 1, "250 to 300": 3, "300 to 350": 2, "350 to 400": 1, "400 to 450": 1, "over 450": 4}, "percent_of_heat_by_branch": {"1": 30, "2": 39, "3": 17, "4": 0, "5": 0, "6": 0, "7 to 24": 13}, "modes_that_carry_the_most_heat": [{"branch": 2, "at": "q = (1/11, 0, 0)", "equivalent_wavevectors": 4, "frequency_cm-1": 33, "speed_km_per_s": 4.7, "lifetime_ps": 350, "percent_of_heat": 15.0}, {"branch": 1, "at": "q = (1/11, 0, 1/5)", "equivalent_wavevectors": 8, "frequency_cm-1": 42, "speed_km_per_s": 3.8, "lifetime_ps": 140, "percent_of_heat": 8.6}, {"branch": 3, "at": "q = (1/11, 0, 0)", "equivalent_wavevectors": 4, "frequency_cm-1": 51, "speed_km_per_s": 7.2, "lifetime_ps": 79, "percent_of_heat": 8.1}, {"branch": 2, "at": "q = (0, 0, 1/5)", "equivalent_wavevectors": 2, "frequency_cm-1": 41, "speed_km_per_s": 4.5, "lifetime_ps": 150, "percent_of_heat": 4.1}, {"branch": 1, "at": "q = (0, 0, 1/5)", "equivalent_wavevectors": 2, "frequency_cm-1": 41, "speed_km_per_s": 4.5, "lifetime_ps": 150, "percent_of_heat": 4.1}, {"branch": 2, "at": "q = (1/11, 1/11, 1/5)", "equivalent_wavevectors": 8, "frequency_cm-1": 54, "speed_km_per_s": 3.9, "lifetime_ps": 75, "percent_of_heat": 4.1}, {"branch": 3, "at": "q = (0, 0, 1/5)", "equivalent_wavevectors": 2, "frequency_cm-1": 67, "speed_km_per_s": 6.5, "lifetime_ps": 62, "percent_of_heat": 3.6}, {"branch": 2, "at": "q = (1/11, 0, 1/5)", "equivalent_wavevectors": 8, "frequency_cm-1": 52, "speed_km_per_s": 4.3, "lifetime_ps": 48, "percent_of_heat": 3.6}], "heat_capacity_weighted_anharmonic_linewidth_percent_of_frequency": 2.4, "cubic_forces_at_classical_thermal_displacements_percent_of_harmonic": 14, "four_phonon_percent_of_heat_carrying_phonons_scattering": 18, "tunnelling_percent_of_conductivity": 2}, "ground_state": {"method": "r²SCAN", "program": "dft", "energy_above_hull_meV_per_atom": 16, "magnetic_order": "none"}, "notes_on_the_results": {"notes": ["The conductivity would be 25% higher without four-phonon scattering, and unchanged in the relaxation-time approximation.", "Our own correction for the longest sound waves, which phono3py's mesh samples poorly, gives 23% of the conductivity.", "A separate calculation of its harmonic spectrum, by frozen waves, found no imaginary mode at its own wavevectors."]}, "run_times": {"this_property": ["Drawing of randomly displaced supercells: 2 s on 4 vCPUs (AMD EPYC).", "r²SCAN single point, 144 runs: from 6 s (24 atoms, 9 k-points) to 22 s (40 atoms, 12 k-points) on 4 vCPUs (AMD EPYC), summing to 30 min.", "r²SCAN DFPT permittivity and Born charges with their ground state (8 atoms, 200 k-points, further k-points of its own for the field's response): 12 s on 4 vCPUs (AMD EPYC).", "phono3py and FourPhonon, phonon Boltzmann transport with three-phonon scattering and randomly sampled four-phonon processes, after a fit of force constants to given forces (8 atoms, 1,210 three-phonon q-points): 2.9 min on 16 vCPUs (AMD EPYC).", "Together these used 2.8 vCPU-hours."]}}